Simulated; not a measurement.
{"title": "The residual resistivity of RuAl (CsCl type) with B between the sites, 11.8 for each 100 of all its sites", "composition, at.%": {"Ru": 44.7, "Al": 44.7, "B": 10.5}, "the perfect crystal": "RuAl (CsCl type), Pm-3m (221)", "series": ["The residual resistivity of RuAl (CsCl type) with B between the sites", "The residual resistivity of RuAl (CsCl type) with defects, about 12 for each 100 of all the crystal's sites", "The residual resistivity of conductors with B between the sites, about 12 for each 100 of all the crystal's sites"], "method": "The Kubo–Greenwood formula, summed by our own script on the levels and velocities of plane-wave PAW DFT in VASP 6.6.1, in r²SCAN, PBEsol and LDA, all on structures that PBEsol relaxed at 520 eV on 2×2×2 k-points. Each method has one self-consistent run on each cell, on 8 other inequivalent k-points, at 400 eV, with a Gaussian smearing of 0.1 eV and the PBE PAW datasets B, Al and Ru. The runs have no spin, and no moments were tried. A periodic cell conducts perfectly by itself, so each one's conductivity, as a mean over directions, was summed with an added scattering rate η of 0.1 to 0.5 eV (a Lorentzian's half width), and fitted to 1/(ρ + aη) + cη. The result is the cells' mean ρ, and the extrapolation is our own. The atoms are at rest, so it leaves out phonons, as well as grain boundaries, surfaces, spin–orbit coupling and localisation beyond the cell.", "structures found by": "Three supercells of different shapes each had 106 Ru and 106 Al sites. In each, 25 B atoms were put at random, but at least 2.45 Å apart, on images of one place. That place is the lowest that the learned potential PET-MAD found for a lone one, by relaxing it from 4 holes and points between neighbours. Each cell was shaken and relaxed on PET-MAD, and PBEsol then relaxed its atoms and its cell. The disorder is frozen in, and wasn't annealed. We didn't calculate whether the crystal would hold so much, or would hold it in this form, so a real film may instead have other defects, clusters or a second phase.", "our tests": "We compared about 680 of our results with about 3 defects for each 100 sites, in PBEsol, with the dilute limit by another method and program, which they needn't match exactly. In hosts with ample carriers, about 530 defects with no spin gave a median of 0.99 times that limit, with four fifths between 0.78 and 1.22 times, and all between 0.3 and 2.5. Another 70 weak scatterers, whose limit is under 5 µΩ·cm, gave 0.8 to 2.3 times, and 34 that were run with spin 0.2 to 1.9. In semimetals and other hosts with few carriers, 46 gave 0.1 to 3.3 times. That leaves out the cases that we call unresolved and ten whose guests lay in another place, and no larger amount was compared. The functionals share these errors, so their spread is no bound on them.", "lab check": "This method narrowly passed its lab check on crystals. r²SCAN (or PBEsol, for three with moments) was off by a factor of 1.32 on average, where our limit for passing is 1.35, against the measured residual resistivities of 21 crystals with 2 to 26% of vacancies or solutes. It gave 0.6 to 1.3 times the measured value, but 3.5 times for one nitride whose perfect crystal is unstable. It put in the right order all ten pairs that differ only in amount, and whose measured values differ by over 20%. None had interstitials or exchanged atoms, and none was of NiAl, TiN, Ru, Mo, Rh or Ir.", "results": {"r²SCAN": {"the residual resistivity, in µΩ·cm": 41.4, "the same from each cell alone, µΩ·cm": [44.8, 47.7, 31.8], "the same from η of 0.2 to 0.6 eV, µΩ·cm": 47.5, "the same for the perfect crystal, which should give zero, µΩ·cm": 0.2, "states at the Fermi level, per eV and atom": 0.21, "the perfect crystal's states there": 0.78}, "PBEsol": {"the residual resistivity, in µΩ·cm": 41.1, "the same from each cell alone, µΩ·cm": [42.8, 48.1, 32.4], "the same from η of 0.2 to 0.6 eV, µΩ·cm": 46.8, "the same for the perfect crystal, which should give zero, µΩ·cm": 0.2, "states at the Fermi level, per eV and atom": 0.25, "the perfect crystal's states there": 0.81}, "LDA": {"the residual resistivity, in µΩ·cm": 40.8, "the same from each cell alone, µΩ·cm": [41.8, 48.0, 32.5], "the same from η of 0.2 to 0.6 eV, µΩ·cm": 46.4, "the same for the perfect crystal, which should give zero, µΩ·cm": 0.2, "states at the Fermi level, per eV and atom": 0.25, "the perfect crystal's states there": 0.81}}, "the methods' range, as % of their mean": 1, "the resistivity over the number of defects for each 100 of all the sites, µΩ·cm": {"r²SCAN": 3.5, "PBEsol": 3.5, "LDA": 3.5}, "the relaxed cells, in PBEsol": {"density, g/cm³": 7.55, "the perfect crystal's density, g/cm³": 8.06, "swelling over the perfect crystal with as many sites, % by volume (unsure by 0.5 points or more)": 8.9, "a guest's mean number of host atoms within 1.25 times its distance from the second nearest": {"Al": 2.0, "Ru": 4.0}, "the largest principal strain of any cell against the perfect crystal, at equal volumes, % (unsure by up to 2 points)": 1.4, "rms move of the atoms from their sites, Å": 0.27, "shortest and typical distance from an atom of the first element to the nearest of the second, Å": {"B–B": [3.01, 3.64], "B–Al": [1.93, 2.01], "B–Ru": [2.0, 2.04], "Al–Al": [2.34, 2.69], "Al–Ru": [2.36, 2.53], "Ru–Ru": [2.81, 2.91]}}, "the first cell": {"vectors, Å": [[-0.042, -12.197, 6.195], [3.059, -6.092, -12.397], [15.196, 3.082, 3.057]], "atoms, Å": [["B", 10.74, -6.1, -4.58], ["B", 1.39, -9.16, 1.59], ["B", 10.65, -10.65, -3.19], ["B", 10.57, -7.64, 3.07], ["B", 13.72, -3.03, 4.62], ["B", 7.58, -3.05, -1.56], ["B", 7.55, -6.08, 4.55], ["B", 4.58, -12.18, -4.63], ["B", 10.68, -13.66, -3.28], ["B", 13.74, -4.45, -6.17], ["B", 7.69, -1.56, 2.99], ["B", 13.67, -7.6, -3.1], ["B", 1.55, -7.53, -3.02], ["B", 6.13, -4.55, -7.76], ["B", 15.21, -1.5, -1.53], ["B", 6.08, -13.78, 1.5], ["B", 5.99, -16.65, -4.66], ["B", 7.51, -10.65, -6.23], ["B", 13.56, -12.11, -4.68], ["B", 1.52, -4.5, 0.01], ["B", 7.61, -7.49, -6.2], ["B", 6.03, -10.65, 4.48], ["B", 10.64, -1.51, -3.04], ["B", 13.65, -10.72, 3.08], ["B", 15.21, 1.49, 1.51], ["Al", 4.58, -10.6, -7.7], ["Al", 3.97, -16.86, -4.7], ["Al", 4.4, -14.19, -4.61], ["Al", 4.48, -13.76, -1.59], ["Al", 4.51, -10.17, -4.6], ["Al", 4.51, -10.69, -1.51], ["Al", 4.44, -10.72, 1.49], ["Al", 4.02, -10.62, 4.61], ["Al", 4.57, -7.57, -7.8], ["Al", 4.59, -7.54, -4.68], ["Al", 4.52, -7.63, -1.46], ["Al", 4.48, -7.62, 1.55], ["Al", 4.46, -7.65, 4.56], ["Al", 4.11, -4.56, -7.87], ["Al", 4.67, -4.56, -4.72], ["Al", 4.58, -4.62, -1.6], ["Al", 4.54, -4.58, 1.46], ["Al", 7.71, -10.5, -8.27], ["Al", 4.09, -13.66, 1.44], ["Al", 4.64, -1.5, -1.63], ["Al", 4.54, -1.46, 1.37], ["Al", 8.0, -16.71, -4.71], ["Al", 7.59, -13.7, -4.71], ["Al", 7.63, -13.71, -1.55], ["Al", 7.47, -10.65, -4.18], ["Al", 7.46, -10.69, -1.44], ["Al", 7.54, -10.68, 1.45], ["Al", 8.05, -10.67, 4.54], ["Al", 7.69, -7.52, -8.26], ["Al", 7.62, -7.69, -4.15], ["Al", 7.51, -7.71, -1.39], ["Al", 7.55, -7.67, 1.47], ["Al", 7.61, -8.09, 4.41], ["Al", 10.53, -13.72, -5.29], ["Al", 8.13, -4.58, -7.85], ["Al", 7.64, -4.57, -4.61], ["Al", 7.57, -5.06, -1.54], ["Al", 7.58, -4.68, 1.46], ["Al", 10.63, -10.15, -7.96], ["Al", 8.07, -13.71, 1.51], ["Al", 7.68, -1.04, -1.72], ["Al", 7.54, -1.51, 0.96], ["Al", 10.72, -7.42, -7.38], ["Al", 7.63, -10.63, 7.66], ["Al", 10.62, -13.69, -1.29], ["Al", 10.58, -10.7, -5.21], ["Al", 10.64, -10.61, -1.17], ["Al", 10.72, -10.64, 1.46], ["Al", 10.72, -10.67, 4.67], ["Al", 10.57, -8.12, -4.6], ["Al", 10.63, -7.6, -1.52], ["Al", 10.65, -7.67, 1.09], ["Al", 10.65, -7.65, 5.06], ["Al", 13.66, -14.1, -4.62], ["Al", 10.76, -4.51, -7.8], ["Al", 10.67, -4.09, -4.65], ["Al", 10.68, -4.62, -1.46], ["Al", 10.62, -4.64, 1.55], ["Al", 10.63, -4.53, 4.58], ["Al", 10.77, -13.56, 1.16], ["Al", 10.57, -1.63, -1.02], ["Al", 10.66, -1.55, 1.61], ["Al", 13.7, -7.61, -7.86], ["Al", 10.56, 1.5, 1.52], ["Al", 13.68, -13.66, -1.58], ["Al", 13.77, -10.12, -4.71], ["Al", 13.77, -10.6, -1.6], ["Al", 13.76, -10.62, 1.07], ["Al", 13.56, -10.72, 5.08], ["Al", 13.74, -7.51, -5.12], ["Al", 13.79, -7.51, -1.1], ["Al", 13.65, -7.65, 1.56], ["Al", 13.61, -7.75, 4.69], ["Al", 13.58, -7.62, 7.72], ["Al", 13.67, -4.55, -8.18], ["Al", 13.66, -4.46, -4.16], ["Al", 13.68, -4.55, -1.43], ["Al", 13.67, -4.6, 1.61], ["Al", 13.54, -5.04, 4.65], ["Al", 16.69, -10.59, -4.66], ["Al", 13.73, -1.44, -4.7], ["Al", 13.22, -1.49, -1.4], ["Al", 13.62, -1.52, 1.55], ["Al", 13.69, -1.02, 4.67], ["Al", 13.21, 1.55, 1.67], ["Al", 16.68, -4.46, -7.79], ["Al", 16.57, -13.67, -1.63], ["Al", 16.69, -10.61, -1.63], ["Al", 16.67, -10.65, 1.49], ["Al", 1.45, -13.83, 1.55], ["Al", 16.73, -7.52, -4.65], ["Al", 16.79, -7.51, -1.56], ["Al", 1.52, -10.67, -1.55], ["Al", 1.41, -11.17, 1.51], ["Al", 1.36, -10.68, 4.68], ["Al", 16.68, -4.49, -4.67], ["Al", 16.78, -4.53, -1.99], ["Al", 1.4, -7.67, -1.0], ["Al", 1.54, -7.14, 1.69], ["Al", 4.49, -13.7, -7.72], ["Al", 16.64, -1.51, -4.67], ["Al", 2.03, -4.59, -4.74], ["Al", 1.67, -4.58, -1.99], ["Al", 1.48, -4.46, 2.04], ["Al", 2.01, -1.54, -1.57], ["Al", 4.51, -7.59, -10.85], ["Ru", 18.13, -9.06, -6.2], ["Ru", 15.08, 2.96, 2.97], ["Ru", 2.88, -15.26, -6.28], ["Ru", 2.84, -15.23, -3.11], ["Ru", 3.11, -12.18, -6.14], ["Ru", 3.12, -12.15, -3.18], ["Ru", 2.95, -12.2, -0.12], ["Ru", 2.98, -12.2, 3.08], ["Ru", 3.01, -9.02, -9.22], ["Ru", 3.07, -9.1, -6.27], ["Ru", 2.98, -9.04, -2.98], ["Ru", 2.9, -9.19, 0.16], ["Ru", 2.86, -9.08, 3.06], ["Ru", 2.92, -6.14, -9.32], ["Ru", 3.12, -6.12, -6.27], ["Ru", 3.1, -6.18, -3.14], ["Ru", 2.97, -5.99, -0.02], ["Ru", 3.06, -6.03, 3.19], ["Ru", 3.0, -3.02, -6.29], ["Ru", 3.2, -3.07, -3.15], ["Ru", 3.03, -3.08, 0.01], ["Ru", 2.99, 0.11, 0.12], ["Ru", 6.01, -15.23, -6.14], ["Ru", 6.17, -15.3, -3.08], ["Ru", 6.07, -12.1, -6.12], ["Ru", 6.03, -12.32, -3.1], ["Ru", 6.02, -12.37, 0.06], ["Ru", 6.03, -12.17, 2.97], ["Ru", 6.1, -8.98, -9.37], ["Ru", 6.2, -9.03, -6.19], ["Ru", 6.01, -9.11, -2.95], ["Ru", 5.95, -9.21, 0.06], ["Ru", 5.96, -9.26, 3.03], ["Ru", 5.97, -9.16, 5.99], ["Ru", 6.05, -5.92, -9.33], ["Ru", 6.18, -6.05, -6.33], ["Ru", 6.05, -6.09, -3.14], ["Ru", 5.97, -6.15, 0.03], ["Ru", 6.13, -6.13, 3.06], ["Ru", 6.15, -3.11, -6.28], ["Ru", 6.2, -2.96, -3.21], ["Ru", 6.06, -3.09, -0.2], ["Ru", 6.14, -2.93, 2.77], ["Ru", 6.05, 0.13, -0.22], ["Ru", 9.21, -15.12, -3.21], ["Ru", 8.98, -12.1, -6.43], ["Ru", 9.21, -12.2, -3.13], ["Ru", 9.08, -12.15, -0.05], ["Ru", 9.3, -12.17, 2.99], ["Ru", 9.0, -9.08, -6.33], ["Ru", 9.15, -9.26, -2.94], ["Ru", 9.03, -9.18, 0.01], ["Ru", 9.24, -9.14, 2.94], ["Ru", 9.1, -9.2, 6.16], ["Ru", 9.29, -6.11, -9.47], ["Ru", 9.15, -6.11, -6.08], ["Ru", 9.29, -6.1, -3.15], ["Ru", 9.1, -6.14, -0.01], ["Ru", 9.07, -6.14, 3.1], ["Ru", 9.19, -3.06, -6.25], ["Ru", 9.13, -3.01, -2.96], ["Ru", 9.02, -3.2, -0.06], ["Ru", 9.14, -3.01, 2.96], ["Ru", 9.15, 0.05, 0.01], ["Ru", 12.06, -15.16, -3.13], ["Ru", 12.12, -12.13, -6.35], ["Ru", 12.09, -12.14, -3.24], ["Ru", 12.23, -12.16, -0.13], ["Ru", 12.17, -12.15, 3.05], ["Ru", 12.18, -9.07, -6.31], ["Ru", 12.16, -9.15, -3.03], ["Ru", 12.22, -9.12, -0.06], ["Ru", 12.15, -9.2, 3.11], ["Ru", 12.12, -9.15, 6.24], ["Ru", 12.13, -6.14, -9.35], ["Ru", 12.15, -5.9, -6.07], ["Ru", 12.21, -6.16, -3.06], ["Ru", 12.19, -6.05, 0.04], ["Ru", 12.02, -6.24, 3.08], ["Ru", 12.01, -6.07, 6.31], ["Ru", 12.28, -3.03, -6.26], ["Ru", 12.07, -2.93, -2.99], ["Ru", 12.15, -3.12, 0.14], ["Ru", 12.25, -3.11, 3.16], ["Ru", 12.07, 0.0, 0.12], ["Ru", 12.1, -0.03, 3.09], ["Ru", 15.14, -15.17, -3.05], ["Ru", 15.04, -12.11, -3.21], ["Ru", 15.2, -12.19, -0.1], ["Ru", 15.12, -12.22, 3.17], ["Ru", 15.28, -9.05, -6.33], ["Ru", 15.19, -8.97, -3.09], ["Ru", 15.33, -9.07, -0.04], ["Ru", 15.06, -9.28, 3.01], ["Ru", 15.15, -9.26, 6.29], ["Ru", 15.14, -5.91, -6.25], ["Ru", 15.16, -6.09, -3.09], ["Ru", 15.3, -5.92, 0.12], ["Ru", 15.12, -6.24, 3.16], ["Ru", 15.15, -6.16, 6.15], ["Ru", 15.16, -3.01, -6.17], ["Ru", 15.18, -2.9, -3.0], ["Ru", 15.21, -3.01, -0.03], ["Ru", 15.17, -2.85, 3.15], ["Ru", 15.2, -0.05, -0.03], ["Ru", 15.25, 0.05, 2.96]]}, "run_times": ["relaxations with the learned potential PET-MAD, and not DFT, 5 runs (55 to 237 atoms): 23 to 50 s each on 4 vCPUs (AMD EPYC).", "PBEsol relaxation, in VASP, 4 runs (212 to 237 atoms): 862 to 3,545 s each on 32 vCPUs (AMD EPYC, Intel Xeon).", "r²SCAN single point with optical matrix elements, in VASP, 6 runs (212 to 237 atoms): 1,491 to 5,561 s each on 32 vCPUs (AMD EPYC, Intel Xeon).", "PBEsol single point with optical matrix elements, in VASP, 6 runs (212 to 237 atoms): 1,278 to 2,604 s each on 32 vCPUs (AMD EPYC, Intel Xeon).", "LDA single point with optical matrix elements, in VASP, 6 runs (212 to 237 atoms): 1,109 to 2,302 s each on 32 vCPUs (AMD EPYC)."]}